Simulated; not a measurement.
{"formula": "Zr3VPd12", "space_group": "P4/mmm", "property": "relaxed structure and formation energy", "method": {"name": "r²SCAN", "program": "dft", "known_error": "On magnetic metals in our tests, it missed measured formation enthalpies by 0.08 eV per atom and volumes by 2% on average. Its competing phases and elements may have used any of our builds. Put on one zero, their energies agreed within 0.13 meV per atom in nine of ten, but about one magnetic run in fifty ended in another state."}, "notes": ["A learned potential took the relaxation's first steps, and DFT finished it. No distortion of lower symmetry was looked for, except any that an order of spins or orbitals brings, so the crystal may be unstable against one.", "The hull is built from a list of measured and predicted phases of these elements, in the same method. Most of those were relaxed by a learned potential and then loosely by DFT, which in a few left the potential's cell as it was.", "In our tests the cohesive energies of 22 transition metals missed by 0.4 eV per atom on average, and a compound carries its elements' errors in proportion.", "The states at the Fermi level are averaged over about 0.1 eV.", "A label such as Zr1 counts that element's sites, in the structure's order.", "The formation energy is relative to ω-Zr (lower in r²SCAN than its usual form), bcc V and fcc Pd (ferromagnetic in r²SCAN, unlike the real metal; the moments lower that metal by about 10 meV per Pd atom).", "Our list of phases has no other structure of this formula, so none was compared.", "A non-collinear magnetic order, of which none was calculated, may be lower.", "r²SCAN can give a metal moments that are too large, or that the real one lacks, and can choose the wrong order."], "caution": "Some of these results are doubtful; see the notes after them.", "values": {"formation_energy_eV_per_atom": -0.701, "energy_above_hull_meV_per_atom": 3, "cohesive_energy_eV_per_atom": 5.14, "band_gap_eV": 0.0, "states_at_fermi_level_per_eV_per_atom": 0.16, "unenhanced_sommerfeld_coefficient_mJ_per_K2_per_mol_of_atoms": 0.38, "density_g_per_cm3": 10.6, "volume_Å3_per_atom": 15.68, "magnetic_order": "ferromagnetic", "kind_of_order_is_decided_in_this_method": false, "net_moment_μB_per_formula_unit": 1.93, "dimensions_of_bonding": 3, "is_polar": false, "nearest_neighbours_Å": {"Pd–Pd": 2.77, "V–Pd": 2.77, "Zr–Pd": 2.78}, "neighbours": {"Zr1 and Zr2": "12 Pd at 2.78 to 2.86 Å [cuboctahedron]", "V": "12 Pd (8 at 2.77 and 4 at 2.81 Å) [cuboctahedron]", "Pd1 and Pd3": "4 Zr at 2.81 Å and 8 Pd at 2.82 to 2.83 Å [cuboctahedron]", "Pd2": "8 Pd at 2.77 Å and 4 V at 2.81 Å [cuboctahedron]", "Pd4": "8 Pd (4 at 2.81 and 4 at 2.82 Å) and 4 Zr (2 at 2.82 and 2 at 2.86 Å) [cuboctahedron]", "Pd5": "2 V at 2.77 Å, 8 Pd (2 at 2.77, 4 at 2.81 and 2 at 2.83 Å) and 2 Zr at 2.78 Å [cuboctahedron]"}, "shortest_distances_of_other_pairs_Å": {"Zr–V": 3.88, "Zr–Zr": 3.98, "V–V": 3.98}, "lowest_mixture_of_other_formulas": [{"formula": "ZrPd3", "space_group": "P6_3/mmc", "share_of_atoms": 0.75, "formation_energy_eV_per_atom": -0.847, "structure_is_from": "the Materials Project"}, {"formula": "VPd3", "space_group": "I4/mmm", "share_of_atoms": 0.25, "formation_energy_eV_per_atom": -0.278, "structure_is_from": "the Materials Project"}], "energy_above_that_mixture_meV_per_atom": 3}, "structure": {"cell": {"a": 3.976, "c": 15.874}, "sites": [["Zr", "1a", 0, 0, 0], ["Zr", "2g", 0, 0, 0.2557], ["V", "1b", 0, 0, 0.5], ["Pd", "1c", 0.5, 0.5, 0], ["Pd", "1d", 0.5, 0.5, 0.5], ["Pd", "2h", 0.5, 0.5, 0.2515], ["Pd", "4i", 0, 0.5, 0.1259], ["Pd", "4i", 0, 0.5, 0.3783]], "relaxed_in": "r²SCAN", "before_relaxation": {"source": "a calculated one from the Alexandria database", "space_group": "P4/mmm", "cell": {"a": 4.004, "c": 16.036}, "sites": [["Zr", "1a", 0, 0, 0], ["Zr", "2g", 0, 0, 0.2557], ["V", "1b", 0, 0, 0.5], ["Pd", "1c", 0.5, 0.5, 0], ["Pd", "1d", 0.5, 0.5, 0.5], ["Pd", "2h", 0.5, 0.5, 0.2523], ["Pd", "4i", 0, 0.5, 0.1263], ["Pd", "4i", 0, 0.5, 0.3791]]}}, "notes_on_the_results": {"notes": ["The magnetic order is undecided, since the lowest states are too close to rank with confidence."]}, "run_times": {"relaxation_and_ground_state": ["The learned potential PET-OMat, first guess at the structure, which DFT may not use (16 atoms): 9 s on 4 vCPUs (AMD EPYC).", "r²SCAN single point, 2 runs (16 atoms): 22 s (196 k-points, light settings) and 27 s (32 k-points, spin-polarised) on 4 vCPUs (Intel Xeon).", "r²SCAN single point, 13 runs (spin-polarised): from 9 s (16 atoms, 196 k-points, light settings) to 13 min (64 atoms, 288 k-points) on 16 vCPUs, summing to 27 min.", "r²SCAN relaxation (16 atoms, 196 k-points, spin-polarised, 5 steps): 44 s on 16 vCPUs (Intel Xeon).", "r²SCAN single point with band energies (16 atoms, 1,152 k-points, bands at 111 k-points, spin-polarised): 42 s on 16 vCPUs (AMD EPYC).", "Together these used 7.7 vCPU-hours."]}}